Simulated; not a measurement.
{"formula": "W3Se4S2", "space_group": "P-6m2", "property": "point defect", "of": {"defect": "Se vacancy", "site": ["Se", "2g", 0, 0, 0.4038]}, "method": {"name": "r²SCAN+rVV10 supercell at one k-point, searched from several starting structures in PBEsol, corrected for its size, and set against HSE06's band edges", "program": "VASP 6.6.1, with our DFT code for the band edges and the permittivity, and pydefect 0.10.1 for the correction", "known_error": "Seven anion vacancies' levels were 0.6 eV from measured ones on average; formation energies were 0.5 eV off for Schottky and Frenkel pairs, nearly all in halides, and a like calculation of neutral oxygen vacancies was 0.8 eV off."}, "notes": ["The remaining notes are on the crystal's structure and ground state.", "With spin–orbit coupling a gap in r²SCAN+rVV10 is usually too narrow, so it needn't be nearer the real one than the gap without."], "caution": "Some of these results are doubtful; see the notes after them.", "values": {"host_band_gap_eV": 1.07, "stable_charges": [0], "transition_levels": [], "formation_energy_with_fermi_level_at_valence_band_top_eV": {"0": 1.93, "-1": 3.26, "-2": 4.68}, "formation_energy_with_fermi_level_in_mid_gap_eV": 1.93, "growth_for_these_energies": {"favours_the_defect": "most", "chemical_potentials_from_elements_at_0_K_eV": {"Se": -0.92}, "in_equilibrium_with": ["the phases into which the crystal would decompose, in its place", "elemental W", "solid WSe₂ from the Materials Project"]}, "opposite_growth": {"chemical_potentials_from_elements_at_0_K_eV": {"Se": 0.0}, "in_equilibrium_with": ["the phases into which the crystal would decompose, in its place", "elemental Se"], "adds_to_formation_energy_eV": 0.92}}, "structure": {"cell": {"a": 3.253, "c": 20.001}, "sites": [["W", "1a", 0, 0, 0], ["W", "2h", "1/3", "2/3", 0.3197], ["Se", "2g", 0, 0, 0.2356], ["Se", "2g", 0, 0, 0.4038], ["S", "2h", "1/3", "2/3", 0.0768]], "relaxed_in": "r²SCAN+rVV10", "starting_structure": "a calculated one from the Alexandria database"}, "ground_state": {"method": "r²SCAN+rVV10", "program": "our DFT code", "energy_above_hull_meV_per_atom": 21, "magnetic_order": "none"}, "notes_on_the_results": {"notes": ["The perfect crystal gains by a distortion that a defect or a carrier set off in another calculation, so it is probably unstable at 0 K, and these numbers are for the undistorted form.", "Charges from +2 to −2 were calculated, in a supercell of 81 atoms whose images lie 9.8 Å apart. There, at one mean-value k-point, away from Γ, VASP relaxed ten defect structures with PBEsol, and then, with r²SCAN+rVV10, the best at each charge that the defect held. A relaxation stops, often at its first step in the second functional, once it is predicted to gain under 4 meV more in the first or 8 meV in the second, and that gain is counted. One that runs out of steps may have up to 50 meV left. The size correction (after Kumagai and Oba) uses a static permittivity of 5.3 to 13.9 by axis. Of two sites it is on the one that is lowest at a charge of +2, by 0.10 eV in PBEsol. Its other charges were started only there, and on another site its levels may differ.", "Aligned by the mean electrostatic potential, HSE06's valence-band top lies 0.21 eV below r²SCAN+rVV10's, and its conduction-band bottom 0.10 eV above r²SCAN+rVV10's, whose gap is 0.77 eV with the supercell's settings. These values leave out spin–orbit coupling, which narrows the ground state's gap by 0.14 eV. Unless it is said below, a deep level stays put while those edges move, so its depth changes by that edge's shift.", "The defect is neutral at every Fermi level, with no level in the gap. No negative state was found to be stable in the gap (though the crossing (0/−1) lies only 0.25 eV inside the conduction band).", "At a charge of 0, its 3 nearest W (at first 2.52 Å away) move about 0.05 Å inwards.", "These energies put the crystal 21 meV per atom above its competing phases of other formulas, which is within the functional's error, so it is taken as level with them, which narrows the chemical potentials' range or fixes them.", "At a charge of −2, where it isn't stable, the last carriers may be the band's own, which only so small a cell holds near the defect.", "The remaining notes are on the crystal's structure and ground state.", "At its size, the gap in r²SCAN+rVV10 is typically 20 to 40% too narrow, by our tests, and can be under half the real one."]}, "run_times": {"this_property": ["Our DFT code, r²SCAN single point, 2 runs (9 atoms): 12 s (98 k-points) and 19 s (288 k-points) on 4 vCPUs (AMD EPYC).", "Our DFT code, r²SCAN single point with band energies, 3 runs (9 atoms, 200 k-points): from 18 s (bands at 6 k-points) to 24 s (bands at 79 k-points) on 4 vCPUs (AMD EPYC), summing to 65 s.", "Our DFT code, HSE06 single point with band energies (9 atoms, 128 k-points, bands at 3 k-points): 1.8 min on 16 vCPUs (Intel Xeon).", "Our DFT code, HSE06 single point (9 atoms, 128 k-points): 55 s on 16 vCPUs (Intel Xeon).", "Our DFT code, r²SCAN single point with band energies (9 atoms, 162 k-points, bands at 4 k-points): 13 s on 4 vCPUs (Intel Xeon).", "Our DFT code, r²SCAN DFPT Γ-point phonons, permittivity and Born charges with their ground state (9 atoms, 200 k-points, further k-points of its own for the field's response): 65 s on 16 vCPUs (Intel Xeon).", "pydefect, finite-size charge corrections, 10 runs: 2 to 4 s each on 4 vCPUs, summing to 32 s.", "Its runs, timed or not, include those on the perfect crystal, and any on an element, but not those behind its hull of competing phases."]}}